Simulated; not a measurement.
{"molecule": "TaO(OH)2", "what": "The cross section and rate for the ionisation of dihydroxooxotantalum by electrons, with its polarisability, in the gas", "formula": "H2O3Ta", "ligands": {"OH": "hydroxo"}, "about": "Each species is calculated as one molecule in vacuum, in its lowest form found. Molecules are chosen to fill series, and some have never been made.", "series": ["The ions of MO(OH)2, in the gas", "The ions of Ta(O)X2, in the gas", "The ions of TaO(OH)ₙ, in the gas"], "method": {"structure": "The lowest form found of the neutral, a doublet, from starts that the learned potential OrbMol-v2 proposed. It was relaxed in ωB97X-D3(BJ), in PySCF.", "cross_section": "The binary-encounter-Bethe (BEB) model of Kim and Rudd (Phys. Rev. A 50, 3954), a formula with no fitted constant, on the binding and kinetic energies of Hartree–Fock orbitals from PySCF 2.15.1. Those are in def2-TZVP. The level with the largest share (99%) of the orbital that ωB97X-D3(BJ)'s ion lacks is moved to ωB97M-V's vertical ionisation energy, as is any that lies above that, and the others keep Hartree–Fock's energies, which are often too deep. The rates depend strongly on those levels, so they're rougher than the peak. It's the total over all the ions that a collision gives, but leaves out excitation followed by autoionisation. Orbitals of like energies are listed together. Atoms beyond Ne have that basis uncontracted, and SBKJC core potentials, after Huo and Kim (Chem. Phys. Lett. 319, 576). Ionisation from those cores is left out.", "on_G₀W₀'s_levels": "The same sum, on ωB97X-D3(BJ)'s orbitals in that basis, with their binding energies from PySCF's G₀W₀ (density-fitted, by analytic continuation), and with no level moved. Each estimates a band of the photoelectron spectrum, without spin–orbit coupling, though beyond about 20 eV a real band often breaks up into satellites. Levels that DFT puts deeper than 40 eV only keep DFT's energies, and are marked so. A level's make-up is Löwdin's, in the free atoms' orbitals. Each spin has levels of its own, which only roughly stand for the ion's multiplets.", "dipole_and_polarisability": "ωB97M-V without its VV10 term, in PySCF, with all electrons in x2c-TZVPPall and diffuse functions. The polarisability is the electronic part alone, from the dipole in small static fields."}, "checks_against_measurements": ["On 1 measured peak cross section of a transition metal's compound, BEB on Hartree–Fock's levels is off by 0.30 Å² (2.0%), but that is too few to judge. BEB on G₀W₀'s levels is off by 9.7%.", "The rates, and the cross sections away from the peak, aren't checked.", "On 23 measured first photoelectron bands of transition metals' compounds (mostly closed shells), G₀W₀ is off by a mean of 0.25 eV (2.6%) and at most 0.7 eV, which passes the limit of 5% that was set beforehand. Their deeper levels aren't checked.", "On 16 measured polarisabilities (of hydrides, halides, three metallocenes and OsO4), ωB97M-V is off by a mean of 0.31 Å³ (3.6%), which passes the limit of 6% that was set beforehand, as do its trends. It had no case like this one, so this counts as unchecked."], "vertical_ionisation_energy_eV": {"ωB97M-V": 8.29, "PBE0-D3(BJ)": 8.32, "r²SCAN-D4": 8.32, "B2GP-PLYP-D3(BJ)": 8.18, "CCSD(T)": 8.23}, "Hartree–Fock_orbitals_[binding_eV,kinetic_eV,electrons]": [[9.3, 30.1, 1, "moved to the ionisation energy"], [12.4, 49.2, 1], [12.7, 53.7, 1], [13.1, 55.2, 2], [13.6, 65.0, 2], [14.2, 61.3, 2], [14.4, 55.5, 2], [14.7, 55.3, 2], [15.7, 55.7, 2], [19.3, 53.4, 4], [32.2, 81.2, 2], [35.9, 74.5, 4], [49.3, 47.8, 1], [51.0, 46.0, 4], [51.7, 45.7, 1], [89.4, 35.9, 2], [559.4, 794.5, 6]], "BEB_cross_section_Å²": {"10 eV": 0.188, "12 eV": 0.398, "15 eV": 1.02, "20 eV": 2.77, "30 eV": 5.47, "50 eV": 7.89, "70 eV": 8.73, "100 eV": 8.88, "200 eV": 7.57, "500 eV": 4.72, "1000 eV": 2.93}, "its_peak": {"eV": 90, "Å²": 8.91}, "BEB_rate_coefficient_for_Maxwellian_electrons_m³_per_s": {"kT = 2 eV": {"value": 2.4e-16, "with_the_methods'_highest_and_lowest_ionisation_energies": [2.4e-16, 2.6e-16]}, "kT = 3 eV": {"value": 1.7e-15, "with_the_methods'_highest_and_lowest_ionisation_energies": [1.7e-15, 1.7e-15]}, "kT = 5 eV": {"value": 1e-14, "with_the_methods'_highest_and_lowest_ionisation_energies": [1e-14, 1.1e-14]}, "kT = 10 eV": {"value": 5.5e-14, "with_the_methods'_highest_and_lowest_ionisation_energies": [5.5e-14, 5.6e-14]}}, "on_G₀W₀'s_levels": {"G₀W₀_levels_[binding_eV,kinetic_eV,electrons,make-up]": [[8.2, 29.1, 1, "57% Ta 5d, 35% Ta 6s"], [11.7, 55.9, 4, "84% O 2p"], [11.8, 65.7, 2, "84% O 2p"], [12.5, 63.0, 2, "98% O 2p"], [12.8, 55.7, 2, "85% O 2p"], [13.1, 55.3, 2, "83% O 2p"], [13.9, 55.7, 2, "78% O 2p"], [17.7, 54.9, 4, "70% O 2p"], [27.1, 82.7, 2, "81% O 2s"], [31.0, 75.1, 4, "74% O 2s"], [45.6, 46.5, 3, "98% Ta 5p", "DFT's"], [46.1, 45.8, 3, "94% Ta 5p", "DFT's"], [80.0, 36.4, 2, "97% Ta 5s", "DFT's"], [523.0, 793.9, 6, "100% O 1s", "DFT's"]], "BEB_cross_section_Å²": {"10 eV": 0.211, "12 eV": 0.475, "15 eV": 1.69, "20 eV": 3.86, "30 eV": 6.86, "50 eV": 9.52, "70 eV": 10.4, "100 eV": 10.4, "200 eV": 8.74, "500 eV": 5.38, "1000 eV": 3.33}, "its_peak": {"eV": 86, "Å²": 10.5}, "BEB_rate_coefficient_for_Maxwellian_electrons_m³_per_s": {"kT = 2 eV": 3.3e-16, "kT = 3 eV": 2.4e-15, "kT = 5 eV": 1.4e-14, "kT = 10 eV": 7.1e-14}, "agreement": "Its first level, at 8.18 eV, is 1% below ωB97M-V's vertical ionisation energy without its spin–orbit shift. Its peak is 18% above that on Hartree–Fock's levels, and its rate at kT = 3 eV is 41% above theirs."}, "in_ωB97M-V": {"dipole_moment_D": 1.87, "mean_polarisability_Å³": 8.01}, "atoms_in_ωB97X-D3(BJ)_Å": "Ta 0.000 0.000 0.000; O -0.374 -1.410 -0.912; O 1.551 0.985 -0.532; H 2.210 0.913 -1.223; O -1.426 0.769 1.016; H -2.353 0.582 1.156", "run_times": ["ωB97X-D3(BJ) relaxations of a neutral species, with its vibrations, and its single points in four functionals and with spin–orbit coupling, and its ions at that structure, its Hartree–Fock orbitals and its dipole in small fields, in PySCF (6 atoms): 534 s on 4 vCPUs (AMD EPYC).", "ωB97X-D3(BJ) single points of a neutral and its cation, with the neutral's Hartree–Fock orbitals and G0W0 levels, in PySCF (6 atoms): 31 s on 4 vCPUs (Intel Xeon)."]}